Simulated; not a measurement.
{"formula": "Rb2O2", "space_group": "Immm", "property": "surface energy and band edges", "of": {"face": "(0 1 1)", "termination": "Rb, with O at 0.54 Å beneath it as cut"}, "method": {"name": "r²SCAN on a slab, with HSE06 for the band edges that are marked so", "program": "dft", "known_error": "In our tests on ten faces, ionisation energies were on average 0.4 eV off in HSE06 and 0.8 in r²SCAN, and up to 1.1 and 1.7 too low (MgO), and seven faces' affinities 0.3 and 0.4 eV off on average, and up to 0.9 and 1.2; the surface energy is untested."}, "notes": ["The cut breaks 10.3 Rb–O (2.88 Å) bonds per nm², for the two new faces together.", "The slab is bare and stoichiometric. A learned potential (PET-OMat) chose its cut and starting positions, from which r²SCAN relaxed it, with its middle held. A reconstruction may have been missed.", "The remaining notes are on the crystal's structure and ground state.", "The gap in r²SCAN is typically 20 to 30% too narrow, by our tests."], "caution": "Some of these results are doubtful; see the notes after them.", "values": {"surface_energy_J_per_m2": 0.17, "ionisation_energy_eV": 1.7, "electron_affinity_eV": -0.56, "ionisation_energy_hse06_eV": 2.5, "electron_affinity_hse06_eV": -0.89, "tensile_surface_stress_averaged_over_directions_N_per_m": 0.6, "outer_atoms_move_out_from_slab_middle_A": {"Rb": 0.02}}, "structure": {"cell": {"a": 4.178, "b": 5.993, "c": 7.061}, "sites": [["Rb", "4i", 0, 0, 0.2561], ["O", "4g", 0, 0.3744, 0]], "relaxed_in": "r²SCAN", "starting_structure": "a calculated one from the Materials Project", "slab": {"atoms": 20, "thickness_A": 22.8, "surface_cell": {"a": 4.18, "b": 5.08, "gamma": 65.7}}}, "ground_state": {"method": "r²SCAN", "program": "dft", "energy_above_hull_meV_per_atom": 0, "magnetic_order": "none"}, "notes_on_the_results": {"notes": ["Those differ slightly, which adds to the error of any difference between the runs, and can by itself fail a check.", "The ionisation energy lies outside the usual range, so it may be wrong.", "The slab's lowest empty level lies 0.9 eV below the crystal's conduction band. It isn't counted as a state of the face, since it is bound by under 0.7 eV, if at all, and so probably spreads into the vacuum."]}, "run_times": {"this_property": ["The learned potential PET-OMat, first guess at the structure, which DFT may not use (4 atoms): 9 s on 4 vCPUs (AMD EPYC).", "The learned potential PET-OMat, screening and relaxations of candidate slabs, 3 runs (at most 128 atoms): from 19 s (1 face) to 2.0 min (12 faces) on 16 vCPUs, summing to 2.6 min.", "r²SCAN relaxation in a fixed cell, 2 runs (cell with vacuum): 16 s (12 atoms, 16 k-points, 4 steps) and 24 s (16 atoms, 12 k-points, 5 steps) on 4 vCPUs (AMD EPYC).", "r²SCAN relaxation in a fixed cell, 5 runs (cell with vacuum): from 7 s (16 atoms, 16 k-points, 4 steps) to 21 s (24 atoms, 63 k-points, 4 steps) on 16 vCPUs (AMD EPYC), summing to 62 s.", "r²SCAN single point, 9 runs: from 6 s (4 atoms, 150 k-points) to 50 s (4 atoms, 2,470 k-points) on 4 vCPUs (AMD EPYC), summing to 2.3 min.", "r²SCAN single point with band energies, 2 runs (cell with vacuum): 16 s (20 atoms, 25 k-points, bands at 43 k-points) and 16 s (24 atoms, 16 k-points, bands at 24 k-points) on 16 vCPUs (AMD EPYC).", "r²SCAN single point with band energies, 2 runs (4 atoms, bands at 1 k-point): 4 s (75 k-points) and 5 s (144 k-points) on 4 vCPUs (AMD EPYC).", "HSE06 single point with band energies (4 atoms, 144 k-points, bands at 1 k-point): 8 s on 16 vCPUs (AMD EPYC).", "HSE06 single point, 2 runs (9 k-points, cell with vacuum): 11 s (12 atoms) and 16 s (16 atoms) on 16 vCPUs (AMD EPYC).", "r²SCAN single point, 2 runs (130 k-points, cell with vacuum): 35 s (16 atoms) and 67 s (24 atoms) on 16 vCPUs (AMD EPYC).", "r²SCAN single point with band energies (24 atoms, 130 k-points, bands at 33 k-points, cell with vacuum): 72 s on 16 vCPUs (AMD EPYC).", "Together these used 2.3 vCPU-hours.", "These runs were for 3 cuts of its faces together."]}}